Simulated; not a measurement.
{"formula": "CuZn3O(PO4)2", "space_group": "C2/m", "property": "Bader charges", "method": {"name": "r²SCAN, with Bader's analysis of the density", "program": "our DFT code", "known_error": "In our tests on over 100 crystals, our DFT code's and VASP's mean charges of an element differed by 0.01 e in the median, and by about 0.3 e at most, in perchlorates, where our DFT code's match a calculation with all the electrons."}, "notes": ["Sites are numbered by element in the order of the structure's list, and are given only where an element's atoms differ by 0.05 e or more.", "A Bader charge is not an oxidation state: in a salt it's usually smaller, and in an alloy it also counts how the atoms share the space.", "Our own script averages the atoms' charges, and gives any maximum of the density on a bond between two like atoms of a non-metal or metalloid to those atoms.", "The remaining notes are on the crystal's structure and ground state.", "r²SCAN can choose the wrong magnetic order, or give one to a crystal that really has none."], "caution": "The crystal's structure or ground state is in some doubt; see the notes after the results.", "values": {"mean_charges_e": {"Cu": 1.32, "Zn": 1.39, "P": 3.88, "O": -1.47}, "charges_of_unlike_sites_e": {"Zn1": 1.35, "Zn2": 1.41, "O1": -1.29, "O2": -1.45, "O3": -1.53, "O4": -1.5, "O5": -1.51, "O6": -1.46, "O7": -1.52}, "mean_basin_volumes_Å3": {"Cu": 9.9, "Zn": 10.0, "P": 2.7, "O": 13.4}}, "structure": {"cell": {"a": 9.785, "b": 7.999, "c": 9.714, "beta": 119.28}, "sites": [["Cu", "4g", 0, 0.1893, 0], ["Zn", "4i", 0.1529, 0, 0.6111], ["Zn", "8j", 0.0115, 0.3044, 0.3317], ["P", "4i", 0.2415, 0, 0.3576], ["P", "4i", 0.2981, 0, 0.9989], ["O", "4h", 0, 0.179, 0.5], ["O", "4i", 0.1416, 0, 0.0055], ["O", "4i", 0.2666, 0, 0.8307], ["O", "4i", 0.3118, 0, 0.5431], ["O", "4i", 0.3821, 0, 0.3289], ["O", "8j", 0.1022, 0.3426, 0.9159], ["O", "8j", 0.1477, 0.1594, 0.2891]], "relaxed_in": "r²SCAN", "starting_structure": "a calculated one from the Materials Project"}, "ground_state": {"method": "r²SCAN", "program": "our DFT code", "energy_above_hull_meV_per_atom": 36, "magnetic_order": "antiferromagnetic"}, "notes_on_the_results": {"notes": ["The remaining notes are on the crystal's structure and ground state.", "Without a U, the gap in r²SCAN of a compound with moments on an open d shell can be several times too narrow."]}, "run_times": {"this_property": ["Our DFT code, r²SCAN single point with Bader charges (60 atoms, 64 k-points, spin-polarised): 96 s on 16 vCPUs (AMD EPYC)."]}}